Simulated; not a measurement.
{"formula": "CuSi2P3", "space_group": "Cc", "property": "point defect", "of": {"defect": "P vacancy", "site": ["P", "4a", 0.1176, 0.0832, 0.3729]}, "method": {"name": "r²SCAN supercell at one k-point, searched from several starting structures in PBEsol, corrected for its size, and set against HSE06's band edges", "program": "VASP 6.6.1, with our DFT code for the band edges and the permittivity, and pydefect 0.10.1 for the correction", "known_error": "Seven anion vacancies' levels were 0.6 eV from measured ones on average; formation energies were 0.5 eV off for Schottky and Frenkel pairs, nearly all in halides, and a like calculation of neutral oxygen vacancies was 0.8 eV off."}, "notes": ["Charges from +3 to −1 were calculated, in a supercell of 48 atoms whose images lie 9.8 Å apart. There, at one mean-value k-point, away from Γ, VASP relaxed 15 defect structures with PBEsol, and then, with r²SCAN, the best at each charge that the defect held. A relaxation stops, often at its first step in the second functional, once it is predicted to gain under 4 meV more in the first or 8 meV in the second, and that gain is counted. One that runs out of steps may have up to 50 meV left. The size correction (after Kumagai and Oba) uses a static permittivity of 12.4 to 13.1 by axis, from our DFT code's perturbation theory with r²SCAN. That functional gives this crystal a direct gap of only 0.52 eV, so the permittivity is a rough one, from a coarse k-mesh that avoids the points of high symmetry. Of three sites it is on the one that is lowest at a charge of +3, by 0.63 and 0.79 eV in PBEsol. Its other charges were started only there, and on another site its levels may differ."], "caution": "Some of these results are doubtful; see the notes after them.", "values": {"host_band_gap_eV": 0.98, "stable_charges": [0, -1], "further_charges_may_be_stable": true, "transition_levels": [{"charges": "0/-1", "above_valence_band_eV": null, "below_conduction_band_eV": null}], "formation_energy_with_fermi_level_at_valence_band_top_eV": {"0": null, "-1": 2.77}, "formation_energy_with_fermi_level_in_mid_gap_eV": 2.28, "growth_for_these_energies": {"favours_the_defect": "most", "chemical_potentials_from_elements_at_0_K_eV": {"P": -0.52}, "in_equilibrium_with": ["elemental Si", "solid Cu₄Si from our own calculations"]}, "opposite_growth": {"chemical_potentials_from_elements_at_0_K_eV": {"P": -0.02}, "in_equilibrium_with": ["solid SiP₂ from the Materials Project", "solid CuP₁₀ from the Materials Project"], "adds_to_formation_energy_eV": 0.5}, "unpaired_electrons": {"0": 1, "-1": 0}}, "structure": {"cell": {"a": 6.383, "b": 11.104, "c": 6.389, "beta": 109.06}, "sites": [["Cu", "4a", 0, 0.0859, 0], ["Si", "4a", 0.0054, 0.249, 0.497], ["Si", "4a", 0.4834, 0.0824, 0.4958], ["P", "4a", 0.1176, 0.0832, 0.3729], ["P", "4a", 0.1245, 0.2526, 0.8769], ["P", "4a", 0.1267, 0.4183, 0.374]], "relaxed_in": "r²SCAN", "starting_structure": "a calculated one from the Alexandria database"}, "ground_state": {"method": "r²SCAN", "program": "our DFT code", "energy_above_hull_meV_per_atom": 0, "magnetic_order": "none"}, "notes_on_the_results": {"notes": ["Aligned by the mean electrostatic potential, HSE06's valence-band top lies 0.39 eV below r²SCAN's, and its conduction-band bottom 0.06 eV above r²SCAN's, whose gap is 0.52 eV with the supercell's settings. Unless it is said below, a deep level stays put while those edges move, so its depth changes by that edge's shift.", "At a charge of 0 the hole has a wide orbital made of the band's own states, so that hole's energy is counted from the valence-band top, and moves with it from r²SCAN to HSE06. It isn't clear whether one of its orbitals shifts with a band edge from r²SCAN to HSE06, which leaves its acceptor level (between 0.12 and 0.51 eV above the valence-band top) unsettled.", "At a charge of 0, with one unpaired electron and 47% of the atoms' spin on two Si and two Cu, its 2 nearest Si (at first 2.21 Å away) move about 0.3 Å inwards, and its 2 nearest Cu (at first 2.26 Å away) move by 0.5 to 0.8 Å inwards. At a charge of −1, its 2 nearest Si (at first 2.21 Å away) move by 0.2 to 0.8 Å inwards, and its 2 nearest Cu (at first 2.26 Å away) move about 0.35 Å inwards.", "These further numbers aren't settled. A state at a charge of +1 isn't counted, since a carrier is too loosely held for this method to be trusted on its energy. If it is counted, then by r²SCAN's own states, at +1, 0 and −1, (+1/0) lies 0.02 eV above the valence-band top. A carrier in a wide orbital is counted from its band edge there, and moves with it from r²SCAN to HSE06. The energy of so spread a hole depends on the cell. At its one k-point, the perfect crystal's highest filled level lies 0.05 eV below the valence-band top.", "These numbers aren't settled, and are only for information. With the Fermi level at the valence-band top, the formation energy came out at 2.65 eV at a charge of 0. Counted from the valence-band top, the runs put the level (0/−1) at 0.12 eV.", "The remaining notes are on the crystal's structure and ground state.", "At its size, the gap in r²SCAN is typically 20 to 40% too narrow, by our tests, and can be under half the real one."]}, "run_times": {"this_property": ["Our DFT code, r²SCAN single point (12 atoms, 36 k-points): 8 s on 4 vCPUs (AMD EPYC).", "Our DFT code, HSE06 single point with band energies (12 atoms, 80 k-points, bands at 4 k-points): 1.9 min on 16 vCPUs (AMD EPYC).", "Our DFT code, r²SCAN single point with band energies (12 atoms, 100 k-points, bands at 4 k-points): 13 s on 4 vCPUs (AMD EPYC).", "Our DFT code, r²SCAN DFPT permittivity and Born charges with their ground state (12 atoms, 36 k-points): 66 s on 16 vCPUs (AMD EPYC).", "Our DFT code, r²SCAN DFPT Γ-point phonons with their ground state (12 atoms, 36 k-points): 7.7 min on 16 vCPUs (AMD EPYC).", "pydefect, finite-size charge corrections, 14 runs: 2 to 4 s each on 4 vCPUs, summing to 33 s.", "Its runs, timed or not, include those on the perfect crystal, and any on an element, but not those behind its hull of competing phases."]}}